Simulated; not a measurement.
{"formula": "Cs2VCl4F2", "space_group": "C2/m", "property": "band gap", "method": {"name": "HSE06, without phonons or spin–orbit coupling", "program": "dft", "known_error": "In our tests on 44 magnetic insulators of 3d metals, HSE06 missed the measured gap, mostly an edge of absorption, by 0.7 eV on average, and was usually too wide."}, "notes": ["Whether the gap is direct is judged in the zone of the magnetic cell, which is twice as large as the crystal's primitive cell and folds its bands.", "Excitations within a partly filled d shell can absorb light far below this gap.", "The remaining notes are on the crystal's structure and ground state.", "r²SCAN+U+rVV10 can choose the wrong magnetic order, or give one to a crystal that really has none.", "A U can give moments to a compound with one d electron that really has none, as it does the metal SrVO₃, and VO₂, whose ions really pair."], "caution": "The crystal's structure or ground state is in some doubt; see the notes after the results.", "values": {"band_gap_eV": 3.09, "gap_type": "indirect, but nearly direct", "least_direct_gap_eV": 3.11, "sizes_of_the_largest_moments_within_atomic_spheres_μB": {"V": 0.75}}, "structure": {"cell": {"a": 11.602, "b": 7.106, "c": 5.697, "beta": 100.36}, "sites": [["Cs", "4i", 0.3332, 0, 0.669], ["V", "2a", 0, 0, 0], ["Cl", "8j", 0.0924, 0.2352, 0.8095], ["F", "4i", 0.1213, 0, 0.2413]], "relaxed_in": "r²SCAN+U+rVV10 (U = 1 eV on V)", "starting_structure": "a calculated one from the Alexandria database"}, "ground_state": {"method": "r²SCAN+U+rVV10", "program": "dft", "energy_above_hull_meV_per_atom": 2, "band_gap_eV": 1.66, "magnetic_order": "antiferromagnetic", "kind_of_order_is_decided_in_this_method": false}, "notes_on_the_results": {"notes": ["The remaining notes are on the crystal's structure and ground state.", "The magnetic order is undecided, since the lowest states are too close to rank with confidence.", "The gap depends on the order: in r²SCAN+U+rVV10 and on the same k-points, another state, with a net moment of 1.0 μB per formula unit, has a gap that is 0.06 eV narrower."]}, "run_times": {"this_property": ["HSE06 single point with band energies (18 atoms, 18 k-points, bands at 7 k-points, spin-polarised): 58 s on 16 vCPUs (Intel Xeon)."]}}